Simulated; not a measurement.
{"formula": "C22H18N4O2S2", "space_group": "P-1", "property": "band gap", "method": {"name": "HSE06, without phonons or spin–orbit coupling, but for the values that name the coupling", "program": "dft", "known_error": ""}, "notes": ["HSE06's band edges were sought on its k-mesh, at points where the ground state's bands lie at or near their edges, and where its own levels pointed to a narrower gap. So a place that symmetry doesn't fix is usually taken from those bands, and is only rough.", "Coordinates of k are in the reciprocal axes of the conventional cell."], "values": {"band_gap_eV": 2.77, "gap_type": "indirect, but nearly direct", "valence_top_at": "near k = (0.33, −0.25, 0.25)", "conduction_bottom_at": "zone-boundary point k = (0.5, −0.5, 0)", "least_direct_gap_eV": 2.78, "least_direct_gap_at": "zone-boundary point k = (−0.5, 0.5, 0.5)", "band_gap_with_spin_orbit_eV": 2.77}, "structure": {"cell": {"a": 5.467, "b": 7.943, "c": 11.272, "alpha": 77.95, "beta": 90, "gamma": 92.02}, "sites": [["C", "2i", 0.0069, 0.2978, 0.4075], ["C", "2i", 0.0118, 0.3302, 0.9861], ["C", "2i", 0.087, 0.1501, 0.6503], ["C", "2i", 0.1171, 0.7512, 0.383], ["C", "2i", 0.1574, 0.6771, 0.5045], ["C", "2i", 0.1666, 0.6257, 0.9398], ["C", "2i", 0.1808, 0.4554, 0.9263], ["C", "2i", 0.2125, 0.201, 0.4402], ["C", "2i", 0.251, 0.1273, 0.5615], ["C", "2i", 0.3746, 0.4178, 0.844], ["C", "2i", 0.3813, 0.8201, 0.1998], ["H", "2i", 0.0144, 0.1986, 0.9737], ["H", "2i", 0.0275, 0.6468, 0.6871], ["H", "2i", 0.1163, 0.0908, 0.7444], ["H", "2i", 0.297, 0.7226, 0.8924], ["H", "2i", 0.3168, 0.6006, 0.5298], ["H", "2i", 0.3399, 0.1831, 0.3708], ["H", "2i", 0.3481, 0.591, 0.3116], ["H", "2i", 0.41, 0.0508, 0.5881], ["H", "2i", 0.3959, 0.1686, 0.9452], ["O", "2i", 0.458, 0.5307, 0.7609], ["N", "2i", 0.2828, 0.7132, 0.2965], ["N", "2i", 0.4525, 0.2514, 0.8671], ["S", "2i", 0.3269, 0.0303, 0.1555]], "relaxed_in": "r²SCAN+rVV10", "starting_structure": "a measured one from the Crystallography Open Database"}, "ground_state": {"method": "r²SCAN+rVV10", "program": "dft", "energy_above_hull_meV_per_atom": 194, "band_gap_eV": 2.02, "magnetic_order": "none"}, "notes_on_the_results": {"notes": ["At their nearest, the two edges' k-points lie 0.29 Å⁻¹ apart.", "Spin–orbit coupling doesn't change the gap in r²SCAN on this structure, and so is taken not to change HSE06's.", "The remaining notes are on the crystal's structure and ground state.", "Its volume ends 6% smaller than in the measured structure from which it began. The calculation leaves out thermal and zero-point expansion."]}, "run_times": {"this_property": ["HSE06 single point with band energies (48 atoms, 24 k-points, bands at 4 k-points): 28 s on 32 vCPUs (AMD EPYC).", "r²SCAN single point, 2 runs (48 atoms): 8 s (24 k-points) and 29 s (96 k-points) on 16 vCPUs (Intel Xeon).", "r²SCAN single point with band energies, 2 runs (48 atoms, 24 k-points): 15 s (bands at 67 k-points) and 26 s (bands at 110 k-points) on 16 vCPUs (AMD EPYC).", "r²SCAN+SOC single point with band energies (48 atoms, 24 k-points, with a search for the band edges over many further k-points): 20 s on 16 vCPUs (Intel Xeon).", "Together these used 41 vCPU-minutes.", "Of these, the runs added for a study of the band edges with spin–orbit coupling (methods run: r²SCAN, r²SCAN+SOC) used 26 vCPU-minutes.", "A calculation may also rest on runs that weren't added for it."]}}